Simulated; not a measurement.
{"material": "amorphous SiO₂/largely crystalline HfO₂ with an oxide layer of 75% Sn and 25% C", "family": "dipole layers between amorphous silica and largely crystalline hafnia", "design": {"dopant": "C", "codopant": "Sn", "share": 75}, "added_cations_1e14_per_cm2": {"C": 1.81, "Sn": 5.44}, "method": "Learned potentials made this structure. NEP89 quenched the two films, and PET-MAD relaxed them, and then, with every mass set to 25 u, melted the middle of the stack at 5000 K, held it at 3200 K for 4.5 ps, cooled it to 1400 K in 9 ps and then to 100 K, and relaxed it. r²SCAN at 500 eV (PAW, Γ point, dipole correction) then relaxed it for up to 12 steps, towards 0.12 eV/Å. Atoms tagged 0 stayed where the potentials put them, and those tagged 2 moved as one body. The undoped stacks' and crystalline oxides' values were calculated beforehand in the DFT code, with the same PAW files. A threshold shift is the vacuum step of a blank, which is the same stack with a layer of HfO₂, less this stack's. In trials with C alone, no chain of bonds joined the silica to the hafnia in 12 of 16 cells. The shift of such a cell is that of two separate faces with the oxide between them, and not of a bonded gate stack. About half of the carbon was free CO₂.", "check_against_measurements": "This method missed its check: for six elements, differences between mean shifts were 0.32 V off, where 0.25 was allowed and predicting no change gives 0.44. That supports a large change's direction, and not its size. The other quantities are unchecked. No measured shift was compared for C. No measured shift was compared for Sn.", "limits": "There is no silicon channel, gate metal or fixed charge, and the layer was put at the interface by hand. The potentials have no explicit long-range electrostatics. PET-MAD's energies favour large dipoles more than r²SCAN's do, so it probably exaggerates differences between layers. The slab's free faces can set its gap. The melt's height is fixed by an assumed volume for each oxide, which the added thickness mostly repeats.", "note": "This is one small glass. Its step scatters from glass to glass by 0.6 to 1.2 V, depending on the layer, so only the mean of many is a prediction. A state's shares are as the DFT code divides it among the atoms, and another division would give other shares.", "zero_of_the_shifts": "The blank only adds HfO₂ to HfO₂, which should shift nothing, yet its vacuum step lies 0.26 ± 0.05 V from that of the stack with no layer, for an unknown cause. So the zero of these shifts is unsure by about that much, and those from the blank were mostly more negative than the measured ones. This layer's mean shift is negative from the blank and positive from the stack with no layer, so the calculation doesn't show which way it moves a threshold.", "threshold_shift_of_all_cells_V": {"mean": -0.036, "standard_error": 0.083, "cells": 109, "mean_from_the_stack_with_no_layer": 0.243}, "r2SCAN": {"vacuum_step_hafnia_less_silica_eV": -1.577, "slab_gap_eV": 2.552, "highest_filled_state_shares": {"O": 0.96, "Si": 0.0, "Hf": 0.01, "Sn": 0.03, "C": 0.0}, "lowest_empty_state_shares": {"O": 0.55, "Si": 0.01, "Hf": 0.04, "Sn": 0.39, "C": 0.01}, "threshold_shift_V": -0.246, "largest_force_left_eV_per_angstrom": 0.065, "dopants": {"C": {"effective_coordination_number": 2.48, "oxygen_bond_angstrom": 1.222, "share_of_its_oxygens_on_Si": 0.0, "share_of_its_oxygens_on_Hf": 0.2}, "Sn": {"effective_coordination_number": 4.98, "oxygen_bond_angstrom": 2.035, "share_of_its_oxygens_on_Si": 0.12, "share_of_its_oxygens_on_Hf": 0.72}}, "Si_O_Si_bridges": 46, "oxygens_on_one_Si": 4, "O_O_bonds": 0}, "structure_from_the_learned_potentials": {"cell_angstrom": [10.5, 10.5, 30.0], "elements": "O O Si O O O O O O Si Si Si Si O O Si O Si O O O Si Si O O Si O O Si O O O O Si O Si Si O O Si O O O O O O O O Si O O O Si O O O O Si Si Si Si O Si Si O O O O O Si O O Hf O O Hf O Hf Hf O O O Hf Hf O O Hf O Hf O Hf O O O Hf O Hf O O O O O Hf O O O O O O O O O O O O O O O O Hf O O Hf Hf O O O Hf O O Hf Hf O O O Hf O O Hf Hf O Hf Hf Hf Sn O C O O O O O O Sn O Sn O O O Sn Sn O O O O O Sn C", "tags": "110010010100100011101110111010101001111001101001011001010110000100111010212121212121211122222212111112212222111211112111111211222211222212212122111111111111111111111111", "positions_angstrom": [[8.068, 2.18, 10.946], [4.239, 8.564, 10.075], [0.344, 5.976, 6.425], [9.718, 9.804, 5.614], [2.839, 2.374, 9.474], [4.152, 6.838, 8.112], [7.251, 0.693, 5.498], [9.077, 4.444, 11.4], [0.529, 8.757, 7.733], [6.825, 9.786, 11.596], [0.458, 9.596, 9.105], [3.5, 6.407, 6.685], [4.852, 5.258, 11.787], [6.832, 5.11, 6.975], [0.654, 3.058, 8.157], [5.507, 4.121, 6.844], [6.861, 10.161, 10.003], [9.376, 8.375, 11.361], [7.82, 5.566, 9.333], [6.113, 8.684, 8.118], [0.957, 0.254, 12.782], [4.33, 3.143, 9.684], [7.985, 5.553, 10.934], [4.323, 5.068, 6.228], [0.276, 8.329, 12.191], [1.46, 9.446, 11.956], [4.503, 4.502, 13.194], [5.189, 3.599, 8.352], [1.192, 2.086, 9.297], [5.562, 2.706, 5.972], [6.468, 5.405, 11.528], [8.28, 10.356, 7.701], [6.429, 0.636, 12.344], [6.818, 10.139, 8.385], [4.544, 0.043, 5.582], [0.123, 1.258, 13.819], [5.226, 3.251, 13.915], [5.72, 8.719, 12.111], [9.647, 8.98, 9.869], [5.759, 1.071, 6.135], [3.595, 9.379, 7.732], [4.137, 6.686, 11.933], [5.381, 2.276, 10.593], [9.48, 6.137, 7.355], [6.537, 3.048, 12.962], [8.721, 3.647, 7.706], [3.735, 7.748, 5.723], [1.574, 9.566, 10.324], [0.486, 8.895, 6.098], [0.313, 2.494, 10.602], [8.666, 6.939, 11.358], [1.92, 6.02, 6.903], [4.563, 8.34, 8.536], [8.447, 0.226, 18.68], [1.916, 9.595, 5.654], [4.093, 4.49, 10.569], [0.292, 7.362, 5.529], [4.236, 8.262, 11.653], [6.606, 2.074, 11.658], [8.717, 0.44, 6.23], [3.476, 9.358, 6.104], [0.119, 4.393, 5.947], [10.071, 3.192, 6.941], [9.471, 2.866, 11.457], [9.642, 1.796, 6.228], [0.574, 0.648, 8.729], [2.965, 8.97, 12.387], [9.415, 0.498, 14.615], [4.644, 9.853, 15.603], [8.234, 5.179, 7.842], [8.298, 9.348, 12.067], [5.866, 0.78, 7.731], [6.661, 5.884, 22.975], [10.278, 1.433, 17.132], [4.912, 6.997, 22.684], [6.883, 6.817, 18.902], [6.659, 4.511, 24.447], [4.979, 4.284, 20.319], [1.413, 3.22, 24.075], [6.614, 8.039, 17.36], [3.163, 4.511, 24.446], [6.464, 8.327, 20.309], [8.412, 8.47, 24.071], [4.835, 1.251, 15.974], [1.414, 9.726, 22.488], [1.289, 6.205, 10.211], [8.434, 4.162, 20.396], [10.218, 3.098, 20.624], [3.16, 5.884, 22.973], [3.161, 9.761, 24.447], [10.162, 0.637, 22.971], [10.162, 4.514, 24.448], [3.162, 2.07, 24.502], [6.662, 7.32, 24.5], [1.433, 9.481, 20.433], [1.413, 4.475, 22.491], [10.292, 6.953, 19.284], [10.164, 5.608, 20.86], [4.828, 5.798, 18.881], [4.174, 8.55, 18.552], [6.842, 1.124, 16.759], [8.41, 4.475, 22.492], [8.412, 3.22, 24.075], [1.412, 8.136, 18.88], [10.162, 2.072, 24.499], [3.161, 7.32, 24.498], [4.912, 1.749, 22.685], [10.162, 7.323, 24.499], [4.902, 0.59, 18.856], [3.122, 1.575, 16.979], [8.55, 7.962, 19.01], [8.41, 9.725, 22.487], [6.716, 0.364, 20.719], [10.036, 0.357, 20.817], [8.429, 2.806, 18.817], [1.407, 0.403, 19.032], [8.411, 7.0, 22.684], [3.178, 5.574, 20.853], [6.749, 5.578, 20.717], [6.702, 1.666, 19.011], [3.189, 0.368, 20.827], [6.612, 3.044, 20.56], [10.161, 1.612, 19.177], [6.661, 0.634, 22.975], [4.461, 1.834, 14.131], [3.248, 3.102, 20.324], [10.161, 9.763, 24.441], [1.413, 8.47, 24.071], [4.911, 9.722, 22.49], [1.413, 1.752, 22.684], [8.372, 9.446, 20.365], [1.442, 4.229, 20.347], [4.913, 4.473, 22.489], [6.662, 2.07, 24.501], [6.662, 9.761, 24.446], [4.912, 8.468, 24.073], [1.441, 5.635, 18.94], [8.411, 1.751, 22.683], [3.161, 0.634, 22.975], [3.054, 6.945, 19.26], [1.411, 7.0, 22.683], [4.839, 9.559, 20.312], [10.161, 5.886, 22.975], [4.913, 3.219, 24.073], [1.307, 2.897, 16.486], [10.085, 3.996, 16.142], [9.242, 7.629, 16.297], [3.963, 6.558, 16.457], [5.184, 3.194, 18.402], [8.493, 6.908, 15.542], [1.232, 1.97, 14.751], [3.175, 8.288, 20.774], [8.684, 5.482, 18.795], [8.687, 5.124, 16.743], [6.75, 5.297, 17.209], [8.734, 0.388, 16.461], [5.561, 3.515, 15.506], [10.201, 8.373, 20.755], [2.809, 4.2, 16.56], [4.708, 4.708, 16.936], [3.079, 1.573, 19.005], [9.84, 2.384, 12.934], [9.262, 8.888, 16.318], [10.026, 6.927, 17.084], [1.304, 2.905, 18.632], [1.435, 5.255, 12.321], [4.839, 8.275, 16.675], [1.365, 5.732, 11.27]]}, "structure_after_r2SCAN": {"cell_angstrom": [10.5, 10.5, 30.0], "elements": "O O Si O O O O O O Si Si Si Si O O Si O Si O O O Si Si O O Si O O Si O O O O Si O Si Si O O Si O O O O O O O O Si O O O Si O O O O Si Si Si Si O Si Si O O O O O Si O O Hf O O Hf O Hf Hf O O O Hf Hf O O Hf O Hf O Hf O O O Hf O Hf O O O O O Hf O O O O O O O O O O O O O O O O Hf O O Hf Hf O O O Hf O O Hf Hf O O O Hf O O Hf Hf O Hf Hf Hf Sn O C O O O O O O Sn O Sn O O O Sn Sn O O O O O Sn C", "tags": "110010010100100011101110111010101001111001101001011001010110000100111010212121212121211122222212111112212222111211112111111211222211222212212122111111111111111111111111", "positions_angstrom": [[8.196, 2.076, 10.837], [4.277, 8.561, 10.077], [0.344, 5.976, 6.425], [9.718, 9.804, 5.614], [2.877, 2.349, 9.44], [4.152, 6.838, 8.112], [7.251, 0.693, 5.498], [9.059, 4.405, 11.368], [0.529, 8.757, 7.733], [6.865, 9.745, 11.594], [0.458, 9.596, 9.105], [3.5, 6.407, 6.685], [4.916, 5.252, 11.788], [6.832, 5.11, 6.975], [0.654, 3.058, 8.157], [5.507, 4.121, 6.844], [6.896, 10.133, 10.004], [9.428, 8.372, 11.381], [7.826, 5.578, 9.327], [6.113, 8.684, 8.118], [1.096, 0.339, 12.523], [4.37, 3.091, 9.672], [8.024, 5.567, 10.921], [4.323, 5.068, 6.228], [0.339, 8.363, 12.189], [1.541, 9.434, 11.861], [4.658, 4.504, 13.216], [5.189, 3.599, 8.352], [1.226, 2.082, 9.274], [5.562, 2.706, 5.972], [6.511, 5.502, 11.522], [8.28, 10.356, 7.701], [6.523, 0.627, 12.314], [6.818, 10.139, 8.385], [4.544, 0.043, 5.582], [0.361, 1.304, 13.642], [5.46, 3.226, 13.781], [5.752, 8.692, 12.116], [9.659, 9.018, 9.901], [5.759, 1.071, 6.135], [3.595, 9.379, 7.732], [4.142, 6.654, 11.905], [5.457, 2.169, 10.477], [9.48, 6.137, 7.355], [6.678, 3.079, 12.716], [8.721, 3.647, 7.706], [3.735, 7.748, 5.723], [1.643, 9.464, 10.232], [0.486, 8.895, 6.098], [0.393, 2.533, 10.585], [8.786, 6.909, 11.342], [1.92, 6.02, 6.903], [4.563, 8.34, 8.536], [8.95, 0.131, 18.441], [1.916, 9.595, 5.654], [4.172, 4.4, 10.62], [0.292, 7.362, 5.529], [4.276, 8.23, 11.643], [6.71, 2.002, 11.505], [8.717, 0.44, 6.23], [3.476, 9.358, 6.104], [0.119, 4.393, 5.947], [10.071, 3.192, 6.941], [9.529, 2.852, 11.407], [9.642, 1.796, 6.228], [0.574, 0.648, 8.729], [3.014, 8.956, 12.36], [9.739, 0.432, 14.442], [5.184, 9.813, 15.396], [8.234, 5.179, 7.842], [8.318, 9.288, 12.104], [5.866, 0.78, 7.731], [7.176, 5.78, 22.717], [10.745, 1.384, 16.901], [5.427, 6.893, 22.426], [7.406, 6.744, 18.621], [7.175, 4.407, 24.189], [5.494, 4.204, 20.056], [1.928, 3.116, 23.817], [7.164, 8.041, 17.126], [3.678, 4.407, 24.188], [6.963, 8.243, 20.039], [8.927, 8.366, 23.813], [5.296, 1.202, 15.811], [1.93, 9.621, 22.23], [1.237, 6.03, 10.269], [8.94, 4.08, 20.14], [10.728, 3.01, 20.385], [3.676, 5.78, 22.715], [3.676, 9.657, 24.189], [10.677, 0.533, 22.713], [10.677, 4.409, 24.19], [3.677, 1.966, 24.244], [7.177, 7.216, 24.242], [1.926, 9.389, 20.182], [1.928, 4.371, 22.233], [10.808, 6.862, 19.039], [10.67, 5.512, 20.602], [5.315, 5.723, 18.582], [4.692, 8.441, 18.271], [7.319, 1.086, 16.589], [8.925, 4.371, 22.234], [8.927, 3.116, 23.817], [1.932, 8.049, 18.644], [10.677, 1.968, 24.241], [3.676, 7.216, 24.24], [5.427, 1.644, 22.427], [10.677, 7.219, 24.241], [5.38, 0.518, 18.585], [3.55, 1.485, 16.766], [9.064, 7.868, 18.778], [8.925, 9.621, 22.229], [7.211, 0.268, 20.463], [10.539, 0.259, 20.564], [8.922, 2.71, 18.609], [1.896, 0.314, 18.789], [8.926, 6.895, 22.426], [3.712, 5.484, 20.601], [7.253, 5.499, 20.432], [7.19, 1.597, 18.775], [3.694, 0.285, 20.566], [7.104, 2.964, 20.336], [10.66, 1.536, 18.94], [7.176, 0.53, 22.717], [4.708, 1.818, 14.038], [3.762, 3.018, 20.058], [10.676, 9.659, 24.183], [1.928, 8.366, 23.813], [5.426, 9.618, 22.232], [1.928, 1.648, 22.426], [8.878, 9.35, 20.117], [1.946, 4.141, 20.097], [5.428, 4.369, 22.231], [7.178, 1.966, 24.243], [7.178, 9.657, 24.188], [5.427, 8.364, 23.816], [1.968, 5.552, 18.707], [8.927, 1.647, 22.426], [3.676, 0.53, 22.717], [3.563, 6.873, 19.041], [1.926, 6.896, 22.425], [5.355, 9.47, 20.042], [10.676, 5.781, 22.717], [5.428, 3.115, 23.815], [1.802, 2.844, 16.242], [10.608, 3.974, 15.895], [9.825, 7.608, 16.09], [4.618, 6.474, 15.994], [5.722, 3.14, 18.153], [9.048, 6.945, 15.312], [1.556, 1.974, 14.494], [3.698, 8.216, 20.53], [9.205, 5.389, 18.524], [9.214, 5.116, 16.452], [7.279, 5.287, 16.91], [9.188, 0.303, 16.297], [6.033, 3.427, 15.306], [10.713, 8.274, 20.508], [3.32, 4.133, 16.338], [5.222, 4.663, 16.682], [3.551, 1.477, 18.776], [9.932, 2.428, 12.899], [9.906, 8.857, 16.195], [10.582, 6.839, 16.847], [1.795, 2.83, 18.394], [1.45, 5.091, 12.382], [5.4, 8.195, 16.395], [1.344, 5.562, 11.329]]}, "run_times": ["melt and quench of 2 cells with the learned potential PET-MAD, 64 runs (168 atoms): 2,251 to 5,944 s each on 4 vCPUs (AMD EPYC, Intel Xeon).", "r²SCAN relaxation, 119 runs (168 atoms): 182 to 920 s each on 16 vCPUs (AMD EPYC, Intel Xeon).", "HSE06 single point, 4 runs (168 atoms): 528 to 928 s each on 16 vCPUs (AMD EPYC, Intel Xeon)."]}